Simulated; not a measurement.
{"formula": "Sc5Zr", "space_group": "Amm2", "property": "magnetic ground state among collinear orders", "method": {"name": "r²SCAN", "program": "dft", "known_error": "On metals with no moment on V to Ni or in an f shell in our tests, it told rightly whether a magnet has a net moment or is an antiferromagnet in 4 of 7, gave moments to 7 of 18 that have no magnetic order, and made weak magnets' moments several times too large. Its competing phases and elements may have used any of our builds. Put on one zero, their energies agreed within 0.13 meV per atom in nine of ten, but about one magnetic run in fifty ended in another state."}, "notes": ["The moments are spins alone, and a site's is that within a sphere whose radius is about 0.4 of its atom's shortest bond.", "A label such as Sc1 counts that element's sites, in the structure's order.", "The polarisation is averaged over about 0.1 eV.", "r²SCAN can give a metal moments that are too large, or that the real one lacks, and can choose the wrong order."], "caution": "Some of these results are doubtful; see the notes after them.", "values": {"magnetic_order": "ferrimagnetic", "kind_of_order_is_decided_in_this_method": false, "net_moment_μB_per_formula_unit": 0.26, "magnetisation_T": 0.021, "site_moments_μB": {"Sc1": [0.14, -0.14], "Sc2": [0.49, -0.45], "Sc3": [0.27, -0.24], "Sc4": 0.06, "Sc5": 0.09}, "spin_polarisation_at_fermi_level_percent": 2, "list_of_orders": [{"order": "parallel spins (0.2 to 0.5 μB on Sc)", "energy_meV_per_magnetic_atom": 0}, {"order": "spins opposed in none of the Sc2–Sc2 pairs at 5.27 Å and all of the Sc3–Sc5 pairs at 5.60 Å", "energy_meV_per_magnetic_atom": 0.1}, {"order": "the ground state's order (spins opposed in all of the Sc2–Sc2 pairs at 5.27 Å)", "energy_meV_per_magnetic_atom": 2.2}]}, "structure": {"cell": {"a": 5.229, "b": 3.288, "c": 17.123}, "sites": [["Sc", "2a", 0, 0, 0], ["Sc", "2a", 0, 0, 0.331], ["Sc", "2a", 0, 0, 0.6631], ["Sc", "2b", 0.5, 0, 0.2189], ["Sc", "2b", 0.5, 0, 0.8896], ["Zr", "2b", 0.5, 0, 0.5527]], "relaxed_in": "r²SCAN", "starting_structure": "a calculated one from the Alexandria database"}, "ground_state": {"method": "r²SCAN", "program": "dft", "energy_above_hull_meV_per_atom": 19}, "notes_on_the_results": {"notes": ["By their coarse meshes of k-points, the list's energies can be several meV off.", "Another structure of this formula, one from Alexandria in space group Cm, lies 10 meV per atom below the crystal.", "The magnetic order is undecided, since the lowest states are too close to rank with confidence. One of them has a net moment of 2.6 μB per formula unit, and the values are for another. Spins are parallel out to 3.31 Å, and opposed in all of the Sc2–Sc2 pairs at 5.23 Å and in all of the Sc2–Sc3 pairs at 5.69 Å. That leaves out the Sc atoms with smaller moments.", "This is the lowest state found from 39 collinear starts. The list's distances and energies, per magnetic atom, are from rougher runs with fewer k-points, on the structure relaxed from parallel spins. With the two compared states relaxed and with the full k-points, this state lies 1.2 meV per magnetic atom below parallel spins. The list leaves out further states, from +3.5 up. The atoms that count as magnetic here are 3/10 of the Sc."]}}